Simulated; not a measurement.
{"formula": "Na6ZnS4", "space_group": "P6_3mc", "property": "spontaneous polarisation and its reversal", "method": {"name": "r²SCAN, by the Berry phase along a path from a relaxed non-polar structure, at 0 K", "program": "The DFT code, with our own scripts for that structure, the path, the branch and the barrier", "known_error": "In our tests on 22 ferroelectric phases, the polarisation at 0 K was typically 28% from the one measured at finite temperature and usually too high, by half or more in all five with barriers under 5 meV per atom. At worst it was 6.6 times the measured one in SrBi₂Ta₂O₉ and 3.5 times in Sn₂P₂S₆, or 1.9 and 2.3 times other published values, which we took up only after seeing those misses. No measurement tests the barrier or the field."}, "notes": ["The polarisation by this route is the change from the reference, a non-polar structure halfway to the reversed crystal, on the one branch that the Berry phase follows over 7 points of a path from there to the crystal, which are interpolated and not relaxed. It is the charge that this route carries, and one that moves other atoms, or turns whole molecules, can give another size or the opposite sign.", "The reference was relaxed with its symmetry held, and is given with its own axes, origin and order of sites.", "The shifts of the crystal's sites run from the reference to the crystal, and are measured from the mean of the S atoms.", "The reference is the top of the path. Another route could be easier.", "The ideal field comes from the path's steepest slope of the energy against the polarisation, with the whole crystal turning over at once. Real crystals switch at far lower fields, by moving the walls between domains, if they don't break down first.", "Of four far references that were found, DFT was given only the two that a learned potential, PET-OMat, chose after relaxing each itself. No value here is the potential's.", "References were sought only in the crystal's primitive cell. An antipolar order that needs a larger cell wasn't tried, and could lie far lower, even below the crystal.", "Beside a near reference, a far one is taken for the top of the polar well only where a firm path with a low barrier leads to it.", "The remaining notes are on the crystal's structure and ground state.", "The gap in r²SCAN is typically 20 to 30% too narrow, by our tests."], "caution": "Some of these results are doubtful; see the notes after them.", "structure": {"cell": {"a": 8.889, "c": 6.867}, "sites": [["Na", "6c", 0.1475, 0.8525, 0], ["Na", "6c", 0.4699, 0.5301, 0.327], ["Zn", "2b", "1/3", "2/3", 0.7101], ["S", "2b", "1/3", "2/3", 0.0549], ["S", "6c", 0.188, 0.812, 0.6033]], "relaxed_in": "r²SCAN", "starting_structure": "a calculated one from the Materials Project"}, "values": {"spontaneous_polarisation_μC_per_cm2": null, "switching_barrier_upper_bound_meV_per_atom": 60.4, "polar_well_depth_upper_bound_meV_per_atom": 60.4, "ideal_switching_field_upper_bound_MV_per_cm": 164, "polarisation_by_this_route_μC_per_cm2": 3.9, "its_components_along_the_axes_μC_per_cm2": {"c": -3.9}, "quanta_between_branches_μC_per_cm2": {"c": 23.4}, "shifts_along_the_polarisation_Å": {"Na1": 0.63, "Na2": 0.1, "Zn": -0.82, "S1": 0.25, "S2": -0.08}, "reference_band_gap_eV": 2.19, "reference_energy_above_the_crystal_meV_per_atom": 60.4, "reference_structure": {"space_group": "P6_3/mmc", "cell": {"a": 9.038, "c": 6.509}, "sites": [["Na", "6g", 0.5, 0, 0], ["Na", "6h", 0.846, 0.692, 0.25], ["Zn", "2c", "1/3", "2/3", 0.25], ["S", "2d", "1/3", "2/3", 0.75], ["S", "6h", 0.1874, 0.3748, 0.25]]}}, "ground_state": {"method": "r²SCAN", "program": "dft", "energy_above_hull_meV_per_atom": 0, "magnetic_order": "none"}, "notes_on_the_results": {"notes": ["The polarisation is given as this route's and not as the crystal's, since the route carries so little charge for its barrier that a field is unlikely to drive it.", "The path has a gap at every point that was calculated.", "The search went on to far references, which take a large shear, or a shift of over 1.2 Å for some atom or 0.56 Å as a root mean square. Their paths' values are printed only for comparison, since a real crystal may well not switch by so long a route.", "A far one, in space group Cmce, lies 131 meV per atom above the crystal. Its unrelaxed path's barrier is 137 meV per atom, and it carries 39.0 μC/cm².", "A far one, in space group C2/c, lies 56.4 meV per atom above the crystal. Its unrelaxed path's barrier is 219 meV per atom, and it carries 15.6 μC/cm²."]}, "run_times": {"this_property": ["r²SCAN relaxation, 5 runs (22 atoms): from 6 s (24 k-points, 2 steps) to 14 s (24 k-points, 10 steps) on 16 vCPUs (AMD EPYC), summing to 52 s.", "r²SCAN single point, 2 runs (22 atoms): 21 s (96 k-points) and 42 s (80 k-points) on 4 vCPUs (Intel Xeon).", "r²SCAN single point (22 atoms, 90 k-points): 9 s on 16 vCPUs (AMD EPYC).", "r²SCAN single point with band energies, 3 runs (22 atoms): from 10 s (36 k-points, bands at 44 k-points) to 12 s (24 k-points, bands at 66 k-points) on 16 vCPUs (AMD EPYC), summing to 32 s.", "r²SCAN single point with band energies, 4 runs (22 atoms): from 13 s (24 k-points, bands at 5 k-points) to 26 s (24 k-points, bands at 7 k-points) on 4 vCPUs, summing to 74 s.", "r²SCAN single point with Berry-phase polarisation, 19 runs (22 atoms): from 20 s to 41 s (both of those: 36 k-points) on 4 vCPUs, summing to 8.9 min.", "r²SCAN single point with Berry-phase polarisation, 10 runs (22 atoms, 96 k-points): 11 to 18 s each on 16 vCPUs (AMD EPYC), summing to 2.5 min.", "The learned potential PET-OMat, screening of polarisation-switching paths (22 atoms, 4 paths): 39 s on 4 vCPUs (AMD EPYC).", "Together these used 1.9 vCPU-hours."]}}